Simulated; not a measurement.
{"formula": "Ba(AsF6)F", "space_group": "P-1", "property": "point defect", "of": {"defect": "O on F's site", "site": ["F", "2i", 0.1305, 0.1816, 0.5783]}, "method": {"name": "r²SCAN supercell at one k-point, searched from several starting structures in PBEsol, relaxed in VASP, given its energies by single points in our DFT code, corrected for its size, and set against HSE06's band edges", "program": "VASP 6.6.1 for the supercells' structures, with our DFT code for their energies, our DFT code for the band edges and the permittivity, and pydefect 0.10.1 for the correction", "known_error": "Twenty-four acceptors' levels were 0.26 eV from measured ones on average, and mostly too deep; formation energies were 0.5 eV off for Schottky and Frenkel pairs, nearly all in halides, and a like calculation of neutral oxygen vacancies was 0.8 eV off. All those tests but the oxygen vacancies' had VASP's energies for the supercells, and not our DFT code's. The cells weren't relaxed again in our DFT code, which would usually change the energies only slightly. A capture's relaxation and emission peak are more sensitive to that."}, "notes": ["The remaining notes are on the crystal's structure and ground state.", "The gap of a halide in r²SCAN is typically 25 to 35% too narrow, by our tests."], "caution": "Some of these results are doubtful; see the notes after them.", "values": {"host_band_gap_eV": 6.39, "stable_charges": [1, 0, -1], "transition_levels": [{"charges": "+1/0", "above_valence_band_eV": 1.41, "below_conduction_band_eV": 4.98}, {"charges": "0/-1", "above_valence_band_eV": 2.69, "below_conduction_band_eV": 3.7}], "formation_energy_with_fermi_level_at_valence_band_top_eV": {"+1": null, "0": 2.01, "-1": 4.7}, "formation_energy_with_fermi_level_in_mid_gap_eV": 1.5, "growth_for_these_energies": {"favours_the_defect": "most", "chemical_potentials_from_elements_at_0_K_eV": {"O": -1.1, "F": -2.59}, "in_equilibrium_with": ["O₂ gas at 1000 K and 1 bar", "solid BaF₂ from the Materials Project", "solid BaAs₂O₆ (structure by analogy)"]}, "unpaired_electrons": {"+1": null, "0": 1, "-1": 0}, "capture_of_a_carrier": {"charge_before": 0, "captures": "electron", "zero_phonon_line_eV": 3.7, "relaxation_energy_eV": 2.21, "mean_phonon_energy_meV": 52, "huang_rhys_factor": 42.6, "classical_barrier_to_nonradiative_capture_eV": 0.25, "emission_peak_if_radiative_eV": 1.49, "emission_width_at_300_K_eV": 0.91}}, "structure": {"cell": {"a": 4.75, "b": 7.469, "c": 7.633, "alpha": 106.83, "beta": 102.17, "gamma": 90.23}, "sites": [["Ba", "2i", 0.1691, 0.3368, 0.2783], ["As", "2i", 0.3543, 0.1872, 0.7902], ["F", "2i", 0.0882, 0.0642, 0.846], ["F", "2i", 0.1305, 0.1816, 0.5783], ["F", "2i", 0.212, 0.3956, 0.9007], ["F", "2i", 0.2851, 0.5809, 0.5994], ["F", "2i", 0.3776, 0.6884, 0.2565], ["F", "2i", 0.4258, 0.7995, 0.9905], ["F", "2i", 0.4899, 0.977, 0.6895]], "relaxed_in": "r²SCAN", "starting_structure": "a guess, made by putting other elements into another crystal's structure, and relaxing or resizing it with learned potentials"}, "ground_state": {"method": "r²SCAN", "program": "our DFT code", "energy_above_hull_meV_per_atom": 0, "magnetic_order": "none"}, "notes_on_the_results": {"notes": ["Charges from +1 to −1 were calculated, in a supercell of 90 atoms whose images lie 10.9 Å apart. There, at one mean-value k-point, away from Γ, VASP relaxed twelve defect structures with PBEsol, and then, with r²SCAN, the best at each charge that the defect held. A relaxation stops, often at its first step in the second functional, once it is predicted to gain under 4 meV more in the first or 8 meV in the second, and that gain is counted. One that runs out of steps may have up to 50 meV left. The size correction (after Kumagai and Oba) uses a static permittivity of 6.8 to 8.1 by axis. Of three sites it is on the one that is lowest at a charge of −1, by 0.05 and 2.48 eV in PBEsol. Its other charges were started only there, and on another site its levels may differ. Of the seven sites that F has, only three were calculated.", "Aligned by the mean electrostatic potential, HSE06's valence-band top lies 0.99 eV below r²SCAN's, and its conduction-band bottom 0.62 eV above r²SCAN's, whose gap is 4.77 eV with the supercell's settings. Unless it is said below, a deep level stays put while those edges move, so its depth changes by that edge's shift.", "The formation energies and levels are from single points in our DFT code with r²SCAN, at the same k-point, on the structures that VASP relaxed: the perfect cell's and the defect's at charges of +1, 0 and −1. The elements' energies are our DFT code's too, as the chemical potentials are. The structures, the spins, the orbitals that decide which states count and the relaxation that follows a capture are VASP's. So are r²SCAN's own gap and band edges above, and the energy by which the perfect crystal traps a carrier, which therefore compares only roughly with the energies here.", "At a charge of −1, it has 1 As at 1.65 Å, where F had 1 As at 1.73 Å. At a charge of 0, with one unpaired electron and 80% of the atoms' spin on one O, it has 1 As at 1.77 Å, where F had 1 As at 1.73 Å, and lies 0.3 Å off the site. At a charge of +1, it has 1 F at 1.46 Å and 1 As at 1.86 Å, where F had 1 As at 1.73 Å, and lies 0.4 Å off the site, and one F atom has moved 1.2 Å towards the defect's site.", "At a charge of 0 the defect can capture an electron from the conduction-band bottom, which frees 3.70 eV. The atoms then move, by 5.6 amu^½ Å in mass-weighted distance, and give 2.21 eV to phonons, so the emission peaks at 1.49 eV. Of that relaxation, 0.58 eV is the correction for the cell's size, mostly for the ions' polarisation beyond it. The motion and its forces are only those within the cell. By the forces that set off that motion, the phonons' mean energy is 52 meV, and so the Huang–Rhys factor is 43. That makes the band 0.80 eV wide at half its height in the cold, and 0.91 eV at 300 K. The two states' parabolas cross 0.25 eV up, which is the classical barrier to capture without light. Any error in HSE06's gap passes into these energies. Stiff modes rule the phonons' mean energy, so the Huang–Rhys factor is a lower bound. The electron is taken from its band's edge, though by this method it first traps itself in this crystal, by 2.05 eV, which would lower the zero-phonon line by as much. In our tests in GaN, this method's emission peaks were 0.15 to 0.9 eV too low.", "F₂ and O₂ are taken as no richer than at 1000 K and 1 bar, and all else is at 0 K. With the Fermi level less than 1.69 eV below the conduction-band bottom its energy is below zero, so it would form until it had pushed the Fermi level back.", "By this method, the last hole at a charge of +1 is bound hardly more deeply, if at all, than one that traps itself in the perfect crystal, which gains 1.82 eV with its self-interaction avoided. So it may belong or pass to the host, and that charge may not be stable. Only the nearest neighbours are listed, so longer bonds may be left out. HSE06 often makes so wide a gap too narrow, by a few tenths of an eV or, in the widest, by over 2 eV, so levels may lie further from one edge or both than is given, and one just inside the true gap may be missed. The edges' error also passes into the formation energies of charged states, and of those with a shallow or localised carrier.", "With two or more holes, this defect may have a lower structure than the search found, since the atoms around it can then bond or move in more ways than were tried. So the values that this is likeliest to change aren't given, and the others are for the structures that were found."]}, "run_times": {"this_property": ["Our DFT code, r²SCAN single point (18 atoms, 45 k-points): 18 s on 4 vCPUs (AMD EPYC).", "Our DFT code, HSE06 single point with band energies (18 atoms, 24 k-points, bands at 3 k-points): 83 s on 16 vCPUs (AMD EPYC).", "Our DFT code, r²SCAN single point with band energies (18 atoms, 72 k-points, bands at 4 k-points): 8 s on 16 vCPUs (AMD EPYC).", "Our DFT code, r²SCAN DFPT Γ-point phonons, permittivity and Born charges with their ground state (18 atoms, 45 k-points, further k-points of its own for the field's response): 59 s on 16 vCPUs (AMD EPYC).", "pydefect, finite-size charge corrections, 13 runs: 2 to 3 s each on 4 vCPUs, summing to 30 s.", "Our DFT code, r²SCAN single point, 4 runs (90 atoms, 1 k-point): from 25 s to 74 s (spin-polarised) on 4 vCPUs (Intel Xeon), summing to 3.4 min.", "Its runs, timed or not, include those on the perfect crystal, and any on an element, but not those behind its hull of competing phases."]}}